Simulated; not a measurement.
{"formula": "Sr3P6O6N8", "space_group": "P-3", "property": "Bader charges", "method": {"name": "r²SCAN, with Bader's analysis of the density", "program": "our DFT code", "known_error": "In our tests on over 100 crystals, our DFT code's and VASP's mean charges of an element differed by 0.01 e in the median, and by about 0.3 e at most, in perchlorates, where our DFT code's match a calculation with all the electrons."}, "notes": ["A Bader charge is not an oxidation state: in a salt it's usually smaller, and in an alloy it also counts how the atoms share the space.", "Our own script averages the atoms' charges, and gives any maximum of the density on a bond between two like atoms of a non-metal or metalloid to those atoms.", "The remaining notes are on the crystal's structure and ground state.", "The gap in r²SCAN is typically 20 to 30% too narrow, by our tests."], "values": {"mean_charges_e": {"Sr": 1.7, "P": 3.7, "O": -1.58, "N": -2.23}, "mean_basin_volumes_Å3": {"Sr": 17.2, "P": 3.2, "O": 15.1, "N": 14.8}}, "structure": {"cell": {"a": 7.312, "c": 6.032}, "sites": [["Sr", "1a", 0, 0, 0], ["Sr", "2d", "1/3", "2/3", 0.1158], ["P", "6g", 0.1761, 0.3982, 0.6104], ["O", "6g", 0.074, 0.3641, 0.8387], ["N", "2d", "1/3", "2/3", 0.58], ["N", "6g", 0.0276, 0.3303, 0.3942]], "relaxed_in": "r²SCAN", "starting_structure": "a measured one from the Crystallography Open Database"}, "ground_state": {"method": "r²SCAN", "program": "our DFT code", "energy_above_hull_meV_per_atom": 0, "magnetic_order": "none"}, "run_times": {"this_property": ["Our DFT code, r²SCAN single point with Bader charges (23 atoms, 150 k-points): 15 s on 16 vCPUs (AMD EPYC)."]}}